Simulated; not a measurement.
{"formula": "Ca3Au2Zn3", "space_group": "Cmcm", "property": "electric field gradients and quadrupole couplings", "method": {"name": "r²SCAN", "program": "dft", "known_error": "These runs use's own PAW data, which differ from the ground state's."}, "notes": ["The gradients are for atoms at rest. Vzz is the tensor's principal value of largest size. A coupling is the size of eQVzz/h, for the isotope's tabulated quadrupole moment Q (Stone, IAEA, INDC(NDS)-0833, 2021). A site's number counts its element's sites in the structure's order.", "Spin–orbit coupling is left out, which can move the gradients at and beside Au. In our tests it moved some heavy elements' by next to nothing, and Bi's in Bi₂Se₃ by over half."], "caution": "Some of these results are doubtful; see the notes after them.", "values": {"sites": {"Ca1": {"Vzz_1e21_V_per_m2": 1.37, "asymmetry": 0.93, "isotope": "43Ca", "quadrupole_coupling_size_MHz": 1.35, "highest_NQR_line_MHz": 0.263}, "Ca2": {"Vzz_1e21_V_per_m2": 1.12, "asymmetry": 0.63, "isotope": "43Ca", "quadrupole_coupling_size_MHz": 1.1, "highest_NQR_line_MHz": 0.227}, "Au": {"Vzz_1e21_V_per_m2": 11.7, "asymmetry": 0.72, "Vzz_axis": "towards a neighbouring Zn", "isotope": "197Au", "quadrupole_coupling_size_MHz": 155, "highest_NQR_line_MHz": 83.8}, "Zn1": {"Vzz_1e21_V_per_m2": -5.8, "asymmetry": 0.41, "isotope": "67Zn", "quadrupole_coupling_size_MHz": 17.1, "highest_NQR_line_MHz": 4.98}, "Zn2": {"Vzz_1e21_V_per_m2": 3.39, "asymmetry": 0.0, "isotope": "67Zn", "quadrupole_coupling_size_MHz": 9.99, "highest_NQR_line_MHz": 3.0}}}, "structure": {"cell": {"a": 4.399, "b": 10.659, "c": 15.315}, "sites": [["Ca", "4c", 0, 0.1282, 0.25], ["Ca", "8f", 0, 0.4113, 0.1053], ["Au", "8f", 0, 0.2948, 0.6041], ["Zn", "4c", 0, 0.8348, 0.25], ["Zn", "8f", 0, 0.1158, 0.0363]], "relaxed_in": "r²SCAN", "starting_structure": "a calculated one from the Alexandria database"}, "ground_state": {"method": "r²SCAN", "program": "dft", "energy_above_hull_meV_per_atom": 27, "magnetic_order": "none"}, "notes_on_the_results": {"notes": ["By Löwdin's projections in the DFT code, Au's d orbitals hold 9.73 electrons, and dxy + dx²−y² − (dxz + dyz)/2 − dz² is −0.01, with z along the axis of Vzz. These counts move charge from anions to cations, so they compare only between sites with like neighbours, and to about 0.03 electron. A positive imbalance makes Vzz more positive, but uneven p orbitals, which aren't counted, often outweigh it.", "The gradient at Au is less sure than the known error says. Those of linear gold(I) were 11 to 38% too small, and those of square-planar gold(III) up to 1.9 mm/s off, most of all where the measured one is near zero.", "At Ca1, Ca2, Zn1 and Zn2, a coarser mesh of k-points may change the gradient by up to a quarter, or by 0.04 × 10²¹ V/m² where it is small.", "Where the asymmetry is near 1, Vzz's sign and axis say little."]}, "run_times": {"this_property": ["r²SCAN single point with electric field gradients (16 atoms, 576 k-points): 3.4 min on 4 vCPUs (Intel Xeon).", "r²SCAN single point with electric field gradients on a coarser k-mesh as a check (16 atoms, 288 k-points): 1.7 min on 4 vCPUs (Intel Xeon).", "r²SCAN single point (16 atoms, 288 k-points): 21 s on 16 vCPUs (AMD EPYC).", "Together these used 26 vCPU-minutes."]}}